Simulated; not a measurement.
{"material": "rutile TiO₂ with 1 Sn for Ti in 8 formula units, as a (001) film at 0% biaxial strain", "wanted": "its permittivity, soft modes and gap, as a capacitor's dielectric", "series": ["rutile TiO₂ with 1 M for Ti in 8 formula units, as a (001) film at 0% biaxial strain: M changes", "rutile TiO₂ with 1 Sn for Ti in 8 formula units, as a (hkl) film at 0% biaxial strain: the film's plane changes", "rutile TiO₂ with 1 Sn for Ti in 8 formula units, as a (001) film under biaxial strain: the strain changes"], "method": "Plane-wave PAW DFT in VASP 6.6.1 (a patched build, r10), at 0 K and without spin, in a neutral periodic cell, Ti₇SnO₁₆. It has a cutoff of 600 eV, mostly the GW potentials, a correction for Pulay stress, and 16 k-points, moved a quarter of a step off Γ. The learned potential PET-MAD searched for distortions from 33 shaken starts, and PBEsol relaxed its lowest minimum. Each functional relaxed the atoms and the lattice itself, and went on downhill wherever a vibration at Γ was unstable, alone or with a strain, whose stiffness was taken from the learned potential. So only distortions with this cell's period were tried. The film is a bulk cell with no surfaces, which can stretch and shear out of its plane. Its strain is counted from the stress-free cell's lattice in the same functional, with the shear that its dopants' order gives it, and is positive in tension. Force constants are by central differences: along all 69 directions in PBEsol, and along the soft and polar ones (13 in r²SCAN+rVV10 and 17 in the LDA) in the others, with PBEsol's between the rest. Optical permittivities and Born charges are by perturbation theory, which VASP doesn't have for meta-GGAs. So each permittivity that is labelled r²SCAN+rVV10 has that functional's structure and forces, but PBEsol's optical part and Born charges on that structure. For fields of 1 MV/cm, the atoms are relaxed at fixed strain under the field's forces on their zero-field Born charges, with the symmetry that the field leaves. Gaps are on a finer mesh through Γ. A hybrid's is for the r²SCAN+rVV10 structure, as PBEsol's gap there plus the hybrid's change from it on a coarse mesh. The dielectric-dependent hybrid is PBE0 with its share of exact exchange set to 1 over PBEsol's mean optical permittivity there.", "definitions": "Permittivities are relative and at fixed strain, for one domain with classical ions at 0 K, and have no part from moving walls, hopping defects or carriers. a, b and c are the conventional axes of the ideal rutile structure, as this cell deforms them. Where it shears them, values along a, b and c are along the three perpendicular directions that lie nearest to them. A mean is a third of the trace. A numerical range is for every force constant being 0.1 eV/Å² stiffer or softer, and a permittivity is given as over a value where a direction that carries a dipole is too flat to resolve. The permittivity between two fields is the change in electric displacement over the change in field, each applied to the relaxed cell. An axis's soft mode is the lowest transverse vibration that gives at least a tenth of the ions' permittivity along it, or else the one that gives most. Where several give about a tenth, a slight change in the forces can change which that is. Even with no strain, a film's plane can split equal vibrations, and so their share. A negative frequency is an imaginary one. A polar distortion is one that allows a polarisation which the ions on their ideal sites wouldn't, and may be only a dopant's off-centring. Shifts are from the nearest ideal sites, less the anions' mean shift. Their polarisation has no part from the electrons, and includes that of the atoms that move around a dopant or vacancy, which isn't ferroelectricity. Space groups hold within 0.012 Å, and coordinations are Hoppe's effective ones. A cell's framework is the bonds of the cations on Ti's sites, up to 1.3 times each one's mean length. The cell counts as its phase while it keeps most of the ideal framework's bonds, gains few others, and keeps roughly its shape, so it may be tilted, distorted, or rebuilt around a dopant.", "known_errors": ["Against measurements, where the first method is judged by marks that were set beforehand. In these checks alone, a cell with any polar distortion counts as having a 1/ε of 0, since none of the measured crystals is ferroelectric.", "1/ε of rutile, anatase, SnO₂ and GeO₂ at room temperature, in r²SCAN+rVV10, PBEsol and the LDA: 7 values are off by a mean 27%, 31% and 21%, or with signs −23%, −31% and −19% (mark 20%). That misses.", "1/ε of rutile, titanates and BaZrO₃ under 50 K, in r²SCAN+rVV10, PBEsol and the LDA: 6 values are off by a mean 32%, 49% and 31%, or with signs −27%, −49% and −2.7% (mark 20%). That misses.", "1/ε between undoped oxides or their axes, in r²SCAN+rVV10, PBEsol and the LDA: 20 changes are off by 23%, 24% and 26% of their mean size (mark 50%); the sign is right in 20, 20 and 20 of 20 (mark 80%). That passes. Scored again afterwards, with each polar cell's own permittivity: 20 changes are off by 24%, 26% and 26% of their mean size; the sign is right in 20, 19 and 20 of 20.", "1/ε with doping or alloying, in rutile, perovskites and MgO, where Al in rutile has only a sign, in r²SCAN+rVV10, PBEsol and the LDA: 7 changes are off by 132%, 122% and 136% of their mean size (mark 50%); the sign is right in 8, 5 and 7 of 10 (mark 80%). That misses. Scored again afterwards, with each polar cell's own permittivity: 7 changes are off by 62%, 72% and 63% of their mean size; the sign is right in 8, 6 and 7 of 10.", "Anatase's soft mode under strain, with no measurement on strained rutile, in r²SCAN+rVV10, PBEsol and the LDA: 3 changes are off by 113%, 121% and 62% of their mean size (mark 50%); the sign is right in 3, 3 and 3 of 3 (mark 100%). That misses.", "SrTiO₃'s permittivity between ±1 MV/cm at room temperature, from a fit that is probably extrapolated, and which of two directions in rutile a field lowers more, in r²SCAN+rVV10, PBEsol and the LDA: 1 value is off by 39%, 54% and 17%, or with signs 39%, 54% and 17% (mark 30%); the sign is right in 1, 1 and 1 of 1 (mark 100%). That misses.", "Undoped oxides' soft modes at room temperature, in r²SCAN+rVV10, PBEsol and the LDA: 11 values are off by a mean 17%, 27% and 15%, or with signs −14%, −27% and −9% (mark 15%). That misses.", "Lattice constants from rutile to RuO₂, IrO₂ and SnO₂, in r²SCAN+rVV10, PBEsol and the LDA: 6 changes are off by 10%, 17% and 16% of their mean size (mark 20%); the sign is right in 6, 6 and 6 of 6 (mark 100%). That passes.", "Undoped oxides' lattice constants at room temperature, in r²SCAN+rVV10, PBEsol and the LDA: 12 values are off by a mean 0.2%, 0.3% and 1.2%, or with signs −0.2%, −0.3% and −1.2% (mark 0.5%). That passes.", "Undoped oxides' optical permittivity, which for the first method is PBEsol's on its structure, in r²SCAN+rVV10, PBEsol and the LDA: 7 values are off by a mean 15%, 16% and 15%, or with signs 15%, 16% and 15% (mark 10%). That misses.", "Undoped oxides' gaps, mostly optical ones, in HSE06, the dielectric-dependent hybrid, r²SCAN+rVV10, PBEsol and the LDA: 18 values are off by a mean 8%, 6%, 29%, 42% and 40%, or with signs −2.6%, 3.0%, −29%, −42% and −40% (mark 10%); 11 changes are off by 38%, 20%, 38%, 48% and 43% of their mean size (mark 50%); the sign is right in 10, 11, 10, 9 and 10 of 11 (mark 80%). That passes.", "Undoped rutile TiO₂ is much too soft here. Its permittivity in r²SCAN+rVV10 is about 270 along a and 440 along c, against a measured 90 and 167 at room temperature, and 115 and 251 at 4 K (Samara and Peercy). So it probably turns polar too readily with strain or dopants. In PBEsol even the stress-free crystal distorts, by its vibration at (½, ½, ¼), which the real one doesn't.", "A ferroelectric cell's permittivity is that of one frozen domain. So a dopant or strain that makes it more polar can lower it here, and yet raise it at room temperature, by bringing the Curie point nearer. No such permittivity has a check against measurements.", "A finer k-mesh moved a soft mode's force constant by up to 0.1 eV/Å² in rutile, anatase and SrTiO₃, which is about 3% of a permittivity of 100, and 30% of one of 1,000. Equivalent axes can differ by as much. Four cases were repeated whole on finer meshes, which moved their gaps by under 1%.", "In the first 63 repeats in Quantum ESPRESSO, with other potentials, PBEsol's 1/ε differed by a median 3%. Soft crystals differed more: KTaO₃'s permittivity was about 330 here and 2,500 there, and BaO's 109 and 75.", "A doped cell is one arrangement, and not an average over them. So the arrangement, and the cell's shape, can decide the sign of a change, and of a trend with the share.", "The learned potential slightly favours polar forms. Of the first 135 cells that were searched again from another seed, two ended lower, by 1 and 4 meV per formula unit. "], "static_permittivity_normal_to_the_film": {"r²SCAN+rVV10": 214}, "principal_static_permittivities": {"r²SCAN+rVV10": [177, 223, 371]}, "normal to the film": {"static_permittivity's_numerical_range": {"r²SCAN+rVV10": [198, 237]}, "permittivity_between_fields_of_±1_MV_per_cm": {"r²SCAN+rVV10": 182}, "polarisation_gained_in_each_field_uC_per_cm2": {"r²SCAN+rVV10": [16.03, 16.03]}, "energy_stored_in_each_field_J_per_cm3": {"r²SCAN+rVV10": [7.32, 7.32]}}, "its_share_of_the_ions'_permittivity": {"r²SCAN+rVV10": [0.5, 0.5, 0.57]}, "gap_eV": {"r²SCAN+rVV10": 2.29, "HSE06": 3.53, "dielectric-dependent hybrid": 3.21}, "dielectric-dependent_hybrid's_share_of_exact_exchange": 0.138, "space_group": {"r²SCAN+rVV10": "C2/m", "PBEsol": "C2/m", "LDA": "C2/m"}, "a_b_c_A": {"r²SCAN+rVV10": [4.61, 4.61, 2.983]}, "angles_deg": {"r²SCAN+rVV10": [90.0, 90.0, 90.1]}, "volume_per_formula_unit_A3": {"r²SCAN+rVV10": 31.69}, "as_a_film": {"energy_over_the_stress-free_cell_meV_per_formula_unit": {"r²SCAN+rVV10": 0.0}}, "what_explains_them_in_r²SCAN+rVV10": {"by_element": {"Ti": {"shortest_bond_A": 1.901, "coordination": 5.9, "largest_shift_A": 0.1}, "Sn": {"shortest_bond_A": 2.031, "coordination": 6.0, "largest_shift_A": 0.0}, "O": {"largest_shift_A": 0.09}}, "framework's_bonds": {"ideal": 48, "lost": 0, "new": 0}, "valence_edge": {"elements'_shares": {"O": 0.98}}, "conduction_edge": {"elements'_shares": {"Ti": 0.93, "O": 0.06}}}, "changes": {"from": "rutile TiO₂ with 1 Sn for Ti in 8 formula units, stress-free", "the gap, in eV": {"r²SCAN+rVV10": 0.0, "HSE06": 0.0, "dielectric-dependent hybrid": 0.0, "methods_agree_on_the_sign": "too close to tell"}}, "wholly_in_r²SCAN+rVV10": {"no_result": "The runs in finite fields, for r²SCAN+rVV10's own optical permittivity and Born charges, hadn't converged, since those charges were far from adding up to zero."}, "r²SCAN+rVV10_structure": {"cell_A": [[4.604, 4.604, 0.0], [4.615, -4.615, 0.0], [-4.609, 0.005, -5.965]], "fractional_positions": {"Ti": "0.3794 0.8933 0.7587; 0.8706 0.3567 0.7413; 0.2519 0.2594 0.5038; 0.6250 0.1250 0.2500; 0.9981 0.9906 0.9962; 0.7501 0.7392 0.5002; 0.4999 0.5108 0.9998", "Sn": "0.1250 0.6250 0.2500", "O": "0.3737 0.1791 0.7475; 0.3735 0.5692 0.7471; 0.0556 0.7566 0.5138; 0.4582 0.7566 0.5138; 0.1250 0.3138 0.2501; 0.1250 0.9362 0.2499; 0.1944 0.4934 0.9862; 0.8763 0.0709 0.7525; 0.8765 0.6808 0.7529; 0.5545 0.2486 0.4977; 0.9433 0.2486 0.4977; 0.6248 0.4303 0.2497; 0.3067 0.0014 0.0023; 0.6955 0.0014 0.0023; 0.6252 0.8197 0.2503; 0.7918 0.4934 0.9862"}}, "run_times": ["a search with the learned potential PET-MAD, 2 runs (24 atoms): 127 to 223 s each on 16 vCPUs (AMD EPYC).", "PBEsol relaxation in VASP, 4 runs (24 atoms): 216 to 350 s each on 16 vCPUs (AMD EPYC, Intel Xeon).", "PBEsol forces on displaced atoms in VASP, 8 runs (24 atoms): 798 to 1,558 s each on 16 vCPUs (AMD EPYC, Intel Xeon).", "r²SCAN+rVV10 relaxation in VASP, 3 runs (24 atoms): 906 to 1,357 s each on 16 vCPUs (AMD EPYC, Intel Xeon).", "PBEsol permittivity and Born charges by perturbation theory in VASP, 3 runs (24 atoms): 1,127 to 1,631 s each on 16 vCPUs (AMD EPYC, Intel Xeon).", "r²SCAN+rVV10 forces on displaced atoms in VASP, 11 runs (24 atoms): 432 to 1,216 s each on 16 vCPUs (AMD EPYC, Intel Xeon).", "r²SCAN+rVV10 relaxation under constant forces in VASP, 3 runs (24 atoms): 1,021 to 1,616 s each on 16 vCPUs (AMD EPYC).", "r²SCAN+rVV10 levels on a fine mesh in VASP (24 atoms): 676 s on 16 vCPUs (AMD EPYC).", "PBEsol relaxation under constant forces in VASP (24 atoms): 974 s on 16 vCPUs (AMD EPYC).", "PBEsol levels on a fine mesh in VASP, 3 runs (24 atoms): 222 to 393 s each on 16 vCPUs (AMD EPYC).", "LDA relaxation in VASP, 2 runs (24 atoms): 422 to 682 s each on 16 vCPUs (AMD EPYC).", "LDA forces on displaced atoms in VASP, 4 runs (24 atoms): 505 to 1,683 s each on 16 vCPUs (AMD EPYC, Intel Xeon).", "LDA permittivity and Born charges by perturbation theory in VASP (24 atoms): 1,474 s on 16 vCPUs (AMD EPYC).", "LDA relaxation under constant forces in VASP (24 atoms): 356 s on 16 vCPUs (Intel Xeon).", "LDA levels on a fine mesh in VASP (24 atoms): 192 s on 16 vCPUs (Intel Xeon).", "HSE06 single point in VASP, 2 runs (24 atoms): 496 to 847 s each on 32 vCPUs (Intel Xeon).", "dielectric-dependent hybrid single point in VASP (24 atoms): 507 s on 32 vCPUs (Intel Xeon).", "r²SCAN+rVV10 permittivity and Born charges in finite fields in VASP (24 atoms): 1,886 s on 32 vCPUs (AMD EPYC)."]}